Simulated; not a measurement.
{"formula": "ZnAl2Se4", "space_group": "Fd-3m", "property": "band gap", "method": {"name": "HSE06, without phonons or spin–orbit coupling, but for the values that name the coupling", "program": "dft", "known_error": "In our tests on 150 semiconductors to which it gave 1 to 4 eV, HSE06 missed the measured gap by 0.3 eV on average, and was up to about 1 eV too narrow in ionic ones."}, "notes": ["HSE06's band edges were sought on its k-mesh, at points where the ground state's bands lie at or near their edges, and where its own levels pointed to a narrower gap. So a place that symmetry doesn't fix is usually taken from those bands, and is only rough.", "The change that spin–orbit coupling makes to the gap is from HSE06 made self-consistent with it.", "In our tests on 16 gaps under 4 eV, HSE06 with the coupling was 0.2 eV narrower than measured on average, and it can be 1 eV narrower in an ionic crystal.", "Coordinates of k are in the reciprocal axes of the conventional cell.", "The remaining notes are on the crystal's structure and ground state.", "A real form can lie above another if it is made at high pressure or temperature. DFT can also misrank two forms, as r²SCAN puts rutile above anatase, and hcp Co above bcc."], "caution": "The crystal's structure or ground state is in some doubt; see the notes after the results.", "values": {"band_gap_eV": 2.5, "gap_type": "indirect", "valence_top_at": "near k = (0.4, 0.4, 0)", "conduction_bottom_at": "Γ", "least_direct_gap_eV": 2.58, "least_direct_gap_at": "Γ", "band_gap_with_spin_orbit_eV": 2.39, "gap_type_with_spin_orbit": "direct", "valence_top_with_spin_orbit_at": "Γ", "least_direct_gap_with_spin_orbit_eV": 2.39}, "measured": ["Measured on ZnAl2Se4 (I-4): band gap 3.52 eV (at 13 K, by optical spectroscopy, on a single crystal).", "Measured on ZnAl2Se4 (I-4): band gap 3.52 eV (13 K, optical energy gap).", "Measured on ZnAl2Se4 (I-4): band gap 3.68 eV (single crystal, 10 K, direct, from A exciton series limit, E||c, excitonic reflection spectra).", "Measured on ZnAl2Se4 (I-4): band gap 3.5 eV (single crystal, 298 K)."], "structure": {"origin_choice": 2, "cell": {"a": 10.592}, "sites": [["Zn", "8a", 0.125, 0.125, 0.125], ["Al", "16d", 0.5, 0.5, 0.5], ["Se", "32e", 0.259, 0.259, 0.259]], "relaxed_in": "r²SCAN", "starting_structure": "a calculated one from the Materials Project"}, "ground_state": {"method": "r²SCAN", "program": "dft", "energy_above_hull_meV_per_atom": 42, "band_gap_eV": 2.13, "magnetic_order": "none"}, "notes_on_the_results": {"notes": ["The remaining notes are on the crystal's structure and ground state.", "The crystal lies 42 meV per atom above another structure of this formula, a measured one (COD 1537366) in space group I-4."]}, "run_times": {"this_property": ["HSE06 single point with band energies (14 atoms, 3×3×3 k-mesh, bands at 1 k-point): 20 s on 16 vCPUs (AMD EPYC).", "r²SCAN+SOC single point with band energies (14 atoms, 3×3×3 k-mesh, with a search for the band edges over many further k-points): 9 s on 16 vCPUs (AMD EPYC).", "HSE06+SOC single point with band energies (14 atoms, 3×3×3 k-mesh, bands at 1 k-point): 98 s on 32 vCPUs (AMD EPYC).", "Together these used 60 vCPU-minutes."]}}